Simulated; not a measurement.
{"formula": "ZnInGaO4", "space_group": "R3m", "property": "a dopant's or impurity's charge states, levels and formation energy", "of": {"defect": "Sr on Zn's site"}, "series": ["Guests on Zn's site in ZnInGaO4 (R3m)", "Sr on Zn's site in different crystals"], "results": {"r²SCAN": {"method": {"name": "r²SCAN supercell at one k-point, searched from several starting structures in PBEsol, corrected for its size, and set against HSE06's band edges", "program": "VASP 6.6.1 for the supercells and the alignment of the band edges, and our DFT code for the host's permittivities, gap in HSE06 and competing phases, with our own scripts for the search, the relaxations and the size correction", "known_error": "As it's run here, against 16 measured levels of s and p elements on a site (12 in Si or Ge), this method was 0.09 eV off on average, or 7% of the gap (34% at worst), where guessing mid-gap is 31% off. That passed our mark. It gave no value for 2 more. The tests of the method as it's run here weren't blind: the calculation, and our rules for which values count, were refined after results on those cases had been seen, though nothing was fitted to them. Formation energies were checked only for 8 interstitial 3d metals in Si, and were 0.43 eV (16%) from measured ones on average, and mostly too low.", "formation_energies": "They are VASP's, and aren't shifted to our DFT code's, since no repeat in that code gave one. Only one of the host's elements is set by our DFT code's formation energy of the host. VASP's PAW files here are lighter, and on 247 binary compounds such files' formation energies differed from our DFT code's by 2% on average, but by up to 0.6 eV an ion in oxides."}, "values": {"stable_charges": null, "transition_levels": null, "formation_energy_with_fermi_level_at_valence_band_top_eV": null, "formation_energy_with_fermi_level_in_mid_gap_eV": null}}, "HSE06": {"method": {"name": "HSE06 supercell at one k-point, with the atoms relaxed from where r²SCAN left them after a search in PBEsol, and corrected for its size", "program": "Our DFT code, after the semilocal runs in VASP 6.6.1, with our own scripts for the search, the relaxations and the size correction", "known_error": "As it's run here, against 18 measured levels of s and p elements on a site (13 in Si or Ge), this method was 0.08 eV off on average, or 9% of the gap (36% at worst), and mostly too high, where guessing mid-gap is 32% off. That passed our mark. The tests of the method as it's run here weren't blind: the calculation, and our rules for which values count, were refined after results on those cases had been seen, though nothing was fitted to them."}, "values": {"stable_charges": null, "transition_levels": null}}, "DD-RSH-CAM": {"method": {"name": "DD-RSH-CAM supercell at one k-point, with the atoms relaxed from where r²SCAN left them after a search in PBEsol, and corrected for its size", "program": "Our DFT code, after the semilocal runs in VASP 6.6.1, with our own scripts for the search, the relaxations and the size correction", "known_error": "As it's run here, against 16 measured levels of s and p elements on a site (13 in Si or Ge), this method was 0.10 eV off on average, or 10% of the gap (42% at worst), and mostly too high, where guessing mid-gap is 31% off. That passed our mark. It gave no value for 2 more. The tests of the method as it's run here weren't blind: the calculation, and our rules for which values count, were refined after results on those cases had been seen, though nothing was fitted to them."}, "values": {"stable_charges": null, "transition_levels": null}}}, "agreement": "No functional gave this defect settled charges or levels, so there are none to compare.", "explaining_quantities": {"about": "These are for the first supercell, and the charges that came out stable, except those whose energy is only an estimate. Each functional relaxes from the last one's structure, and stops once it's predicted to gain under 8 meV more (16 in r²SCAN, after its first step), so distances may be a few hundredths of an Å off its own minimum, or still the last one's. One k-point can split bonds that should be equal, by as much as 6% for a soft centre in a narrow gap, and so a splitting of that size doesn't show a real distortion. A guest's move off its site may be false too. Orbitals are Kohn–Sham ones at the supercell's one k-point, which misses the band edges, and count from that functional's own valence-band top with no correction for the cell's charge, so they aren't transition levels. The nearest atoms needn't all be bonded.", "host_band_edges_on_r²SCAN's_structure_with_the_mean_potentials_aligned": {"r²SCAN": {"valence_band_top_eV": 0.0, "conduction_band_bottom_eV": 1.76}, "HSE06": {"valence_band_top_eV": -0.96, "conduction_band_bottom_eV": 2.07}}, "r²SCAN": {"moments_and_shares": "within VASP's atomic spheres", "nearest_atoms_of_the_replaced_atom_Å": {"O": [1.97, 1.99, 1.99, 1.99]}, "by_charge": {"0": {"is_settled": false, "nearest_atoms_Å": {"O": [2.24, 2.31, 2.32, 2.32, 2.52]}, "guest_off_its_site_Å": 0.09, "largest_move_of_a_host_atom_Å": 0.35, "the_cell's_moment_μB": 0, "highest_filled_orbital": {"eV": -0.11, "percent_on_the_guest": 2}, "lowest_empty_orbital": {"eV": 2.8, "percent_on_the_guest": 1}}}}, "HSE06": {"moments_and_shares": "Hirshfeld's and Voronoi's, in our DFT code", "nearest_atoms_of_the_replaced_atom_Å": {"O": [1.98, 2.0, 2.0, 2.0]}, "by_charge": {"0": {"is_settled": false, "nearest_atoms_Å": {"O": [2.24, 2.29, 2.3, 2.3, 2.52]}, "guest_off_its_site_Å": 0.07, "largest_move_of_a_host_atom_Å": 0.33, "the_cell's_moment_μB": 0, "highest_filled_orbital": {"eV": -0.12, "percent_on_the_guest": 1}, "lowest_empty_orbital": {"eV": 4.11, "percent_on_the_guest": 1}}}}, "DD-RSH-CAM": {"moments_and_shares": "Hirshfeld's and Voronoi's, in our DFT code", "nearest_atoms_of_the_replaced_atom_Å": {"O": [1.99, 2.0, 2.0, 2.0]}, "by_charge": {"+2": {"is_settled": false, "nearest_atoms_Å": {"O": [2.22, 2.26, 2.26, 2.43, 2.67]}, "guest_off_its_site_Å": 0.9, "largest_move_of_a_host_atom_Å": 0.99, "the_cell's_moment_μB": 0, "highest_filled_orbital": {"eV": 0.17, "percent_on_the_guest": 0}, "lowest_empty_orbital": {"eV": 5.36, "percent_on_the_guest": 1}}, "+1": {"is_settled": false, "nearest_atoms_Å": {"O": [2.26, 2.3, 2.3, 2.33, 2.54]}, "guest_off_its_site_Å": 0.09, "largest_move_of_a_host_atom_Å": 0.35, "the_cell's_moment_μB": 1, "moment_on_the_guest_μB": 0.0, "highest_filled_orbital": {"eV": -0.05, "percent_on_the_guest": 0}, "lowest_empty_orbital": {"eV": 3.64, "percent_on_the_guest": 0}}, "0": {"is_settled": false, "nearest_atoms_Å": {"O": [2.25, 2.29, 2.29, 2.29, 2.52]}, "guest_off_its_site_Å": 0.08, "largest_move_of_a_host_atom_Å": 0.33, "the_cell's_moment_μB": 0, "highest_filled_orbital": {"eV": -0.04, "percent_on_the_guest": 1}, "lowest_empty_orbital": {"eV": 5.59, "percent_on_the_guest": 1}}}}}, "structure": {"host": {"relaxed_in": "r²SCAN", "relaxed_by": "our DFT code", "cell": {"a": 3.311, "c": 25.765}, "sites": [["Zn", "3a", 0, 0, 0], ["In", "3a", 0, 0, 0.2157], ["Ga", "3a", 0, 0, 0.4317], ["O", "3a", 0, 0, 0.0977], ["O", "3a", 0, 0, 0.3553], ["O", "3a", 0, 0, 0.5074], ["O", "3a", 0, 0, 0.9235]], "starting_structure": "a calculated one from the Materials Project"}, "defect_in_r²SCAN": {"supercell_vectors_Å": [[-4.966, -8.601, 0.0], [4.966, -8.601, 0.0], [-1.655, -4.779, 8.588]], "the_16_nearest_atoms_from_the_guest_by_charge_Å": {"0, not settled": [["O", 0.01, 0.0, -2.24], ["O", 1.9, -1.09, 0.71], ["O", 0.04, 2.19, 0.74], ["O", -1.88, -1.13, 0.75], ["O", 0.03, -0.01, 2.52], ["Ga", -1.67, -0.98, 2.64], ["Ga", 0.02, 1.94, 2.64], ["Ga", 1.72, -0.99, 2.64], ["Zn", -3.34, -0.02, 0.05], ["Zn", -1.65, 2.91, 0.05], ["Zn", -1.65, -2.93, 0.04], ["Zn", 1.71, 2.9, 0.04], ["Zn", 1.72, -2.92, 0.06], ["Zn", 3.39, -0.02, 0.07], ["In", 1.71, -0.98, -3.05], ["In", -1.63, -0.97, -3.14]]}}}, "notes": {"on all the methods": ["Charges from +2 to −2 were calculated, in a supercell of 63 atoms whose images lie 9.9 Å apart. There, at one mean-value k-point, away from Γ, VASP relaxed 20 defect structures with PBEsol, and then, with r²SCAN, the best at each charge that the defect held. A relaxation stops, often at its first step in the second functional, once it is predicted to gain under 4 meV more in the first or 8 meV in the second (16 after its first step), and that gain is counted. One that runs out of steps may have up to 50 meV left. The size correction (after Kumagai and Oba) uses a static permittivity of 9.4 to 13.0 by axis.", "An electron that might trap itself beside it wasn't sought.", "Only the nearest neighbours are listed, so longer bonds may be left out.", "Every value leaves out spin–orbit coupling, which in r²SCAN narrows the host's gap by 0.02 eV (1%).", "The host was relaxed with its symmetry kept. On a coarser k-mesh that both codes took, VASP's gap with the supercell's PAW files differs from our DFT code's in HSE06 by −0.051 eV (−1.7%), and in DD-RSH-CAM by −0.065 eV (−1.5%). The conduction-band bottom is set by our DFT code's gap, so depths below it from VASP's cells would change by as much against VASP's own.", "DD-RSH-CAM's share of exact exchange comes from the electronic permittivity in r²SCAN, and wasn't made self-consistent. Fitted to the screening in the random-phase approximation on r²SCAN's bands, its inverse range is 1.45 Å⁻¹.", "The search can miss a lower structure. In the quickest 59 settled defects of a random sample, twelve further random starting structures at each charge that they held lowered the least energy at some Fermi level by over 0.1 eV in 8, in r²SCAN's first supercell, and by up to 1.3 eV (26% of that gap). This record's search had no such random structures.", "To scale any error here, 0.1 eV is 3.3% of this crystal's gap in HSE06. The tests and other runs of ours that the methods' notes cite mostly used earlier builds of the programs."], "on r²SCAN": ["The band edges are HSE06's, by our DFT code, 3.0 eV apart, with the top placed by VASP. Aligned by the mean electrostatic potential, HSE06's valence-band top lies 0.96 eV below r²SCAN's, and its conduction-band bottom 0.32 eV above r²SCAN's, whose gap is 1.76 eV with the supercell's settings. Unless it is said below, a deep level stays put while those edges move, so its depth changes by that edge's shift.", "The defect's levels aren't settled, since the search for a trapped hole found, as its lowest, one that has at most a quarter of its orbital on any one atom, and whose depth this method can't give. Such a carrier can still be a small polaron that one atom shares with its neighbours. By r²SCAN or r²SCAN+rVV10, with the self-interaction taken out, most that we examined had over two thirds of their orbital on seven atoms.", "What follows is what came out all the same, and none of it is settled. The states that are counted give no level in the gap.", "At a charge of 0, it has 5 O at 2.24 to 2.52 Å, where Zn had 5 O at 1.97 to 2.52 Å.", "At a charge of +2 it can rearrange, but the best such structure that was found misses being stable by 0.20 eV where it comes nearest: it has 5 O at 2.25 to 2.70 Å, where Zn had 5 O at 1.97 to 2.52 Å, and lies 1.0 Å off the site, and 2 O atoms have moved 0.8 to 1.0 Å off their sites, and two O have formed a bond of 1.53 Å.", "Formation energy, not settled: 1.61 eV with the Fermi level in mid-gap (1.61 eV at the valence-band top and 1.61 eV at the conduction-band bottom), under the conditions of growth that favour the defect most, with chemical potentials, counted from the elements at 0 K, of −5.31 eV for Sr and −2.18 eV for Zn, in equilibrium with solid ZnO from the Materials Project, solid In₂O₃ from the Materials Project and solid SrIn₂O₄ from the Materials Project. These energies put the crystal 22 meV per atom above its competing phases of other formulas, which is within the functional's error, so it is taken as level with them, which narrows the chemical potentials' range or fixes them.", "These further numbers aren't settled. At a charge of +1 the search for a trapped hole found one that is bound by 0.38 eV, but only 23% of it lies on its leading atom. The distortion that traps the hole costs 0.44 eV, so that its light would peak at 2.20 eV.", "The chemical potentials rest on energies at 0 K in r²SCAN, by our DFT code, of the elements, the host and any competing phases, each relaxed within its symmetry and searched for lower magnetic states in small cells. Those phases were picked from lists of known and predicted crystals by earlier calculations and learned potentials' estimates, so one may have been missed. Unmeasured cells that seem to be only the host with a little of the guest weren't counted.", "The formation energy depends only on the difference between the two chemical potentials, and other pairs may give the same."], "on HSE06": ["The defect's levels aren't settled, since the search for a trapped hole found, as its lowest, one that has at most a quarter of its orbital on any one atom, and whose depth this method can't give. Such a carrier can still be a small polaron that one atom shares with its neighbours. By r²SCAN or r²SCAN+rVV10, with the self-interaction taken out, most that we examined had over two thirds of their orbital on seven atoms. What follows is what came out all the same, and none of it is settled.", "Our DFT code then relaxed the perfect cell and three of the defect's structures in HSE06, on the same lattice. The perfect cell's atoms moved by up to 0.01 Å, which gained 0.02 eV, and the defect's structures were given the same moves beforehand. The valence-band top and the gap of 3.06 eV are HSE06's by our DFT code for the crystal's own cell, whose atoms were relaxed likewise, but on a k-mesh and with its symmetry kept. That widened the gap by 0.03 eV.", "At each structure's end our DFT code searched for a lower electronic state, with the net spin free. The atoms were held in that search, so it can miss a state that is lower only once they have moved. For the states that count it found none more than 0.03 eV lower.", "The states that are counted give no level in the gap.", "Counting from the valence-band top, the study from r²SCAN's energies, in HSE06's gap of 3.03 eV on r²SCAN's structure, has no level in the gap.", "At a charge of 0, it has 5 O at 2.24 to 2.52 Å, where Zn had 5 O at 1.98 to 2.52 Å.", "At a charge of +2 it can rearrange, but the best such structure that was found misses being stable by 0.00 eV where it comes nearest: it has 5 O at 2.24 to 2.70 Å, where Zn had 5 O at 1.98 to 2.52 Å, and lies 1.0 Å off the site, and 2 O atoms have moved 0.9 to 1.0 Å off their sites, and two O have formed a bond of 1.45 Å.", "In HSE06 some of the charge is in a band at a charge of +1, so that state is left out.", "The defect's own relaxation in HSE06 gained 0.11 eV at +2 and 0.03 eV at 0.", "These further numbers aren't settled. A state at a charge of +1 isn't counted, since some of the charge is in a band. If it is counted, then by HSE06's own states, at +2, +1 and 0, (+1/0) lies 0.07 eV above the valence-band top. The energy of a hole in a wide orbital depends on the cell. At its one k-point, the perfect crystal's highest filled level lies 0.13 eV below the valence-band top, and the hole gains up to 0.18 eV by exchange with itself."], "on DD-RSH-CAM": ["The defect's levels aren't settled, since the search for a trapped hole found, as its lowest, one that has at most a quarter of its orbital on any one atom, and whose depth this method can't give. Such a carrier can still be a small polaron that one atom shares with its neighbours. By r²SCAN or r²SCAN+rVV10, with the self-interaction taken out, most that we examined had over two thirds of their orbital on seven atoms. What follows is what came out all the same, and none of it is settled.", "Our DFT code then relaxed the perfect cell and three of the defect's structures in DD-RSH-CAM, on the same lattice. The perfect cell's atoms moved by up to 0.02 Å, which gained 0.06 eV, and the defect's structures were given the same moves beforehand. The valence-band top and the gap of 4.49 eV are DD-RSH-CAM's by our DFT code for the crystal's own cell, whose atoms were relaxed likewise, but on a k-mesh and with its symmetry kept. That widened the gap by 0.06 eV. DD-RSH-CAM's share of exact exchange falls from 100% at short range to 24% at long range, which is the inverse of the crystal's electronic permittivity, and is half way between at 0.3 Å.", "At each structure's end our DFT code searched for a lower electronic state, with the net spin free. The atoms were held in that search, so it can miss a state that is lower only once they have moved. For the states that count it found none more than 0.03 eV lower.", "As the Fermi level rises through the gap, the defect's charge goes from +2 to +1, then 0. (+2/+1) lies 0.68 eV above the valence-band top and 3.81 eV below the conduction-band bottom. (+1/0) lies 1.37 eV above the valence-band top and 3.12 eV below the conduction-band bottom.", "Counting from the valence-band top, the study from r²SCAN's energies, in HSE06's gap of 3.0 eV, has no level in the gap.", "At a charge of 0, it has 5 O at 2.25 to 2.52 Å, where Zn had 5 O at 1.99 to 2.52 Å. At a charge of +1, with one unpaired electron and 77% of the atoms' spin on one O, it has 5 O at 2.26 to 2.54 Å, where Zn had 5 O at 1.99 to 2.52 Å. At a charge of +2, it has 5 O at 2.22 to 2.67 Å, where Zn had 5 O at 1.99 to 2.52 Å, and lies 0.9 Å off the site, and 2 O atoms have moved 0.9 to 1.0 Å off their sites, and two O have formed a bond of 1.44 Å.", "The defect's own relaxation in DD-RSH-CAM gained 0.26 eV at +2, 0.87 eV at +1 and 0.04 eV at 0. At a charge of +1 the hybrid started from a structure that may spread the hole too far in so polar a crystal, so its level may be deeper.", "At a charge of +1 the defect can capture an electron from the conduction-band bottom, which frees 3.12 eV. Its luminescence isn't settled, since its levels aren't, so these numbers are only for information. The atoms then move, by 2.5 amu^½ Å in mass-weighted distance, and give 1.22 eV to phonons, so the emission peaks at 1.90 eV. Of that relaxation, 0.25 eV is the correction for the cell's size, mostly for the ions' polarisation beyond it. The motion and its forces are only those within the cell. By the forces that set off that motion, the phonons' mean energy is 56 meV, and so the Huang–Rhys factor is 22. That makes the band 0.61 eV wide at half its height in the cold, and 0.69 eV at 300 K. The two states' parabolas cross 0.74 eV up, which is the classical barrier to capture without light. Any error in DD-RSH-CAM's gap passes into these energies.", "This Sr has no valence electron left to give once the defect's charge is 0, so at +2 the further holes are on the host's atoms."]}, "run_times": ["HSE06 single point, with a search for lower states, in our DFT code (63 atoms): 171 s on 8 vCPUs (AMD EPYC).", "HSE06 relaxation, with a search for lower states, in our DFT code (63 atoms): 124 s on 8 vCPUs (AMD EPYC).", "HSE06 band edges of the host in our DFT code (7 atoms): 11 s on 16 vCPUs (AMD EPYC).", "HSE06 relaxation of the host's own cell in our DFT code (7 atoms): 36 s on 8 vCPUs (AMD EPYC).", "HSE06 band edges of the host in our DFT code (7 atoms): 19 s on 8 vCPUs (AMD EPYC).", "HSE06 relaxation, with a search for lower states, in our DFT code, 2 runs (63 atoms): 15 s each on one H200.", "HSE06 relaxation, with a search for lower states, in our DFT code (63 atoms): 36 s on one H100.", "DD-RSH-CAM single point, with a search for lower states, in our DFT code (63 atoms): 296 s on 8 vCPUs (AMD EPYC).", "DD-RSH-CAM relaxation, with a search for lower states, in our DFT code (63 atoms): 214 s on 8 vCPUs (AMD EPYC).", "DD-RSH-CAM band edges of the host in our DFT code (7 atoms): 19 s on 16 vCPUs (AMD EPYC).", "DD-RSH-CAM relaxation of the host's own cell in our DFT code (7 atoms): 60 s on 8 vCPUs (AMD EPYC).", "DD-RSH-CAM band edges of the host in our DFT code (7 atoms): 63 s on 8 vCPUs (Intel Xeon).", "DD-RSH-CAM relaxation, with a search for lower states, in our DFT code, 2 runs (63 atoms): 34 to 39 s each on one H200.", "DD-RSH-CAM relaxation, with a search for lower states, in our DFT code (63 atoms): 23 s on one H100.", "DD-RSH-CAM single point, with a search for lower states, in our DFT code (63 atoms): 13 s on one H100."]}